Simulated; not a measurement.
{"material": "amorphous La₀.₆Zr₀.₄O₁.₇ on GaN", "family": "amorphous insulators on GaN and silicon carbide", "design": {"channel": "GaN", "host": "La", "guest": "Zr", "share": 0.4, "nitrogen": 0}, "what": "one periodic stack of amorphous La₀.₆Zr₀.₄O₁.₇ and GaN(0001), with two interfaces", "formula": "Ga120La22Zr15H18N120O72", "method": "Quenched from the melt with the learned potential PET-MAD, and partly relaxed in r²SCAN with the channel's inner planes held. The barriers use this stack's line-up, HSE06 edges for the channel, and dielectric-dependent PBE0 edges for the vibrating glass. The channel is two mirrored halves, whose backs are capped with hydrogen and face each other across a gap.", "check_against_measurements": {"summary": "Barriers for holes were compared with 18 photoemission values from three groups, mostly of simple oxides on GaN. A change of insulator within one group's values was 0.63 eV off, against 1.03 eV for predicting no change, but among the metal oxides alone it was hardly better than predicting no change. Barriers for electrons failed the same check (1.6 eV off, no better than no change), and oxynitrides, the interface's own dipole and the other properties are unchecked.", "properties": {"barrier for holes": {"bar": "missed, with an error in a change of 0.63 eV, where 0.5 was allowed and predicting no change gives 1.03", "least_change_taken_as_resolved": "0.65 eV"}}, "failed": {"barrier for electrons": "an error in a change of 1.63 eV, against a bar of 0.50 and 1.60 for predicting no change"}}, "known_limit": "Against 12 measured cases on GaN and SiC, ten of this method's conduction edges were within about 0.8 eV, as often high as low. MgO's was about 3 eV too low, and that of an oxide of Al and Ti 1.5 eV too high. So a change in the barrier for electrons between insulators was no better than predicting none.", "caveats": ["By our own rule, a cell is partly crystallised if its cations' strongest Bragg peak is over half a perfect crystal's. Glassy ones have 0.15 to 0.4 of it, and some lie between.", "The hybrid's gaps of these glasses can miss those of real films by about 2 eV either way. Silica's is 9.9 eV against a measured 8.9 (Afanas'ev and Stesmans, 2000), and MgO's barriers on GaN are 2.3 eV for holes and 0.1 for electrons, against a measured 1.2 and 2.8 (Supardan and colleagues, 2019)."], "against_photoemission": "This very pair wasn't compared. In the check's La₂O₃ on GaN, the barrier for holes is 0.97 eV below one group's measured value. This design may miss by another amount.", "quench_ps": 13.8, "partly_crystallised": false, "strongest_bragg_peak_of_the_cations": 0.443, "barriers_ev": {"electrons": 1.743, "holes": 0.65}, "r2scan_gap_at_one_k_point_ev": 2.377, "largest_force_left_ev_angstrom": 0.298, "structure_from_learned_potential": {"lattice_angstrom": [[9.567, 5.524, 0.0], [-9.567, 5.524, 0.0], [0.0, 0.0, 46.242]], "sites_fractional": [["Ga", 0.0006, 0.4973, 0.6069], ["Ga", 0.1651, 0.8317, 0.6086], ["Ga", 0.9953, 0.9947, 0.5973], ["Ga", 0.1645, 0.3287, 0.6043], ["Ga", 0.3326, 0.6576, 0.6094], ["Ga", 0.3284, 0.1596, 0.6069], ["Ga", 0.4979, 0.4918, 0.6063], ["Ga", 0.6627, 0.821, 0.6065], ["Ga", 0.4985, 0.9935, 0.6091], ["Ga", 0.6677, 0.3298, 0.6068], ["Ga", 0.8295, 0.6579, 0.6086], ["Ga", 0.8294, 0.1622, 0.6036], ["N", 0.1677, 0.6654, 0.5943], ["N", 0.3323, 0.9948, 0.5937], ["N", 0.1639, 0.1612, 0.5914], ["N", 0.3328, 0.4946, 0.5925], ["N", 0.4981, 0.8268, 0.5942], ["N", 0.4972, 0.3252, 0.5932], ["N", 0.6657, 0.6576, 0.5927], ["N", 0.8267, 0.9914, 0.5915], ["N", 0.6614, 0.1605, 0.5926], ["N", 0.8343, 0.4972, 0.593], ["N", 0.9953, 0.8262, 0.5935], ["N", 0.9987, 0.3308, 0.5919], ["Ga", 0.1675, 0.6665, 0.5516], ["Ga", 0.3338, 0.9991, 0.5513], ["Ga", 0.1688, 0.1681, 0.549], ["Ga", 0.3342, 0.5009, 0.5505], ["Ga", 0.499, 0.8326, 0.5515], ["Ga", 0.5, 0.3325, 0.5508], ["Ga", 0.6668, 0.6653, 0.5506], ["Ga", 0.8303, 0.9987, 0.549], ["Ga", 0.6645, 0.1657, 0.5506], ["Ga", 0.8335, 0.4995, 0.5508], ["Ga", 0.9996, 0.8293, 0.55], ["Ga", 0.0001, 0.334, 0.55], ["N", 0.0, 0.5, 0.5367], ["N", 0.1667, 0.8333, 0.5367], ["N", 0.0, 0.0, 0.5367], ["N", 0.1667, 0.3333, 0.5367], ["N", 0.3333, 0.6667, 0.5367], ["N", 0.3333, 0.1667, 0.5367], ["N", 0.5, 0.5, 0.5367], ["N", 0.6667, 0.8333, 0.5367], ["N", 0.5, 0.0, 0.5367], ["N", 0.6667, 0.3333, 0.5367], ["N", 0.8333, 0.6667, 0.5367], ["N", 0.8333, 0.1667, 0.5367], ["Ga", 0.0, 0.5, 0.4944], ["Ga", 0.1667, 0.8333, 0.4944], ["Ga", 0.0, 0.0, 0.4944], ["Ga", 0.1667, 0.3333, 0.4944], ["Ga", 0.3333, 0.6667, 0.4944], ["Ga", 0.3333, 0.1667, 0.4944], ["Ga", 0.5, 0.5, 0.4944], ["Ga", 0.6667, 0.8333, 0.4944], ["Ga", 0.5, 0.0, 0.4944], ["Ga", 0.6667, 0.3333, 0.4944], ["Ga", 0.8333, 0.6667, 0.4944], ["Ga", 0.8333, 0.1667, 0.4944], ["N", 0.1667, 0.6667, 0.4806], ["N", 0.3333, 1.0, 0.4806], ["N", 0.1667, 0.1667, 0.4806], ["N", 0.3333, 0.5, 0.4806], ["N", 0.5, 0.8333, 0.4806], ["N", 0.5, 0.3333, 0.4806], ["N", 0.6667, 0.6667, 0.4806], ["N", 0.8333, 1.0, 0.4806], ["N", 0.6667, 0.1667, 0.4806], ["N", 0.8333, 0.5, 0.4806], ["N", 0.0, 0.8333, 0.4806], ["N", 1.0, 0.3333, 0.4806], ["Ga", 0.1667, 0.6667, 0.4383], ["Ga", 0.3333, 1.0, 0.4383], ["Ga", 0.1667, 0.1667, 0.4383], ["Ga", 0.3333, 0.5, 0.4383], ["Ga", 0.5, 0.8333, 0.4383], ["Ga", 0.5, 0.3333, 0.4383], ["Ga", 0.6667, 0.6667, 0.4383], ["Ga", 0.8333, 1.0, 0.4383], ["Ga", 0.6667, 0.1667, 0.4383], ["Ga", 0.8333, 0.5, 0.4383], ["Ga", 0.0, 0.8333, 0.4383], ["Ga", 1.0, 0.3333, 0.4383], ["N", 0.0, 0.5, 0.4244], ["N", 0.1667, 0.8333, 0.4244], ["N", 0.0, 0.0, 0.4244], ["N", 0.1667, 0.3333, 0.4244], ["N", 0.3333, 0.6667, 0.4244], ["N", 0.3333, 0.1667, 0.4244], ["N", 0.5, 0.5, 0.4244], ["N", 0.6667, 0.8333, 0.4244], ["N", 0.5, 0.0, 0.4244], ["N", 0.6667, 0.3333, 0.4244], ["N", 0.8333, 0.6667, 0.4244], ["N", 0.8333, 0.1667, 0.4244], ["Ga", 0.0, 0.5, 0.3821], ["Ga", 0.1667, 0.8333, 0.3821], ["Ga", 0.0, 0.0, 0.3821], ["Ga", 0.1667, 0.3333, 0.3821], ["Ga", 0.3333, 0.6667, 0.3821], ["Ga", 0.3333, 0.1667, 0.3821], ["Ga", 0.5, 0.5, 0.3821], ["Ga", 0.6667, 0.8333, 0.3821], ["Ga", 0.5, 0.0, 0.3821], ["Ga", 0.6667, 0.3333, 0.3821], ["Ga", 0.8333, 0.6667, 0.3821], ["Ga", 0.8333, 0.1667, 0.3821], ["N", 0.1667, 0.6667, 0.3683], ["N", 0.3333, 1.0, 0.3683], ["N", 0.1667, 0.1667, 0.3683], ["N", 0.3333, 0.5, 0.3683], ["N", 0.5, 0.8333, 0.3683], ["N", 0.5, 0.3333, 0.3683], ["N", 0.6667, 0.6667, 0.3683], ["N", 0.8333, 1.0, 0.3683], ["N", 0.6667, 0.1667, 0.3683], ["N", 0.8333, 0.5, 0.3683], ["N", 0.0, 0.8333, 0.3683], ["N", 1.0, 0.3333, 0.3683], ["H", 0.3333, 1.0, 0.3462], ["H", 0.1667, 0.1667, 0.3462], ["H", 0.3333, 0.5, 0.3462], ["H", 0.5, 0.8333, 0.3462], ["H", 0.6667, 0.6667, 0.3462], ["H", 0.6667, 0.1667, 0.3462], ["H", 0.8333, 0.5, 0.3462], ["H", 0.0, 0.8333, 0.3462], ["H", 1.0, 0.3333, 0.3462], ["Ga", 0.0055, 0.5018, 0.0008], ["Ga", 0.1672, 0.834, 0.0015], ["Ga", 0.9974, 0.9961, 0.998], ["Ga", 0.1662, 0.3326, 0.008], ["Ga", 0.3356, 0.6702, 0.0003], ["Ga", 0.3386, 0.1724, 0.9994], ["Ga", 0.5032, 0.5123, 0.0004], ["Ga", 0.6747, 0.8373, 0.0009], ["Ga", 0.5076, 0.9998, 0.9996], ["Ga", 0.6669, 0.3321, 0.0003], ["Ga", 0.8318, 0.6616, 0.9984], ["Ga", 0.8354, 0.1654, 0.0006], ["N", 0.1699, 0.6694, 0.0143], ["N", 0.3382, 0.0037, 0.0129], ["N", 0.1673, 0.1644, 0.0127], ["N", 0.3319, 0.5017, 0.0146], ["N", 0.504, 0.8329, 0.014], ["N", 0.5014, 0.3408, 0.0131], ["N", 0.6722, 0.6703, 0.0145], ["N", 0.8385, 0.0025, 0.0148], ["N", 0.669, 0.1664, 0.0141], ["N", 0.8362, 0.4979, 0.0136], ["N", 0.999, 0.8315, 0.0133], ["N", 0.0002, 0.3331, 0.0151], ["Ga", 0.1671, 0.6671, 0.0565], ["Ga", 0.3345, 0.0005, 0.0558], ["Ga", 0.1664, 0.1637, 0.0566], ["Ga", 0.3351, 0.5021, 0.0573], ["Ga", 0.501, 0.8338, 0.0562], ["Ga", 0.5005, 0.3345, 0.0558], ["Ga", 0.6683, 0.6676, 0.0563], ["Ga", 0.8342, 0.0002, 0.0564], ["Ga", 0.6667, 0.1665, 0.0562], ["Ga", 0.8335, 0.5002, 0.0559], ["Ga", 0.999, 0.8326, 0.0557], ["Ga", 0.998, 0.3332, 0.0575], ["N", 0.0, 0.5, 0.07], ["N", 0.1667, 0.8333, 0.07], ["N", 0.0, 0.0, 0.07], ["N", 0.1667, 0.3333, 0.07], ["N", 0.3333, 0.6667, 0.07], ["N", 0.3333, 0.1667, 0.07], ["N", 0.5, 0.5, 0.07], ["N", 0.6667, 0.8333, 0.07], ["N", 0.5, 0.0, 0.07], ["N", 0.6667, 0.3333, 0.07], ["N", 0.8333, 0.6667, 0.07], ["N", 0.8333, 0.1667, 0.07], ["Ga", 0.0, 0.5, 0.1123], ["Ga", 0.1667, 0.8333, 0.1123], ["Ga", 0.0, 0.0, 0.1123], ["Ga", 0.1667, 0.3333, 0.1123], ["Ga", 0.3333, 0.6667, 0.1123], ["Ga", 0.3333, 0.1667, 0.1123], ["Ga", 0.5, 0.5, 0.1123], ["Ga", 0.6667, 0.8333, 0.1123], ["Ga", 0.5, 0.0, 0.1123], ["Ga", 0.6667, 0.3333, 0.1123], ["Ga", 0.8333, 0.6667, 0.1123], ["Ga", 0.8333, 0.1667, 0.1123], ["N", 0.1667, 0.6667, 0.1262], ["N", 0.3333, 1.0, 0.1262], ["N", 0.1667, 0.1667, 0.1262], ["N", 0.3333, 0.5, 0.1262], ["N", 0.5, 0.8333, 0.1262], ["N", 0.5, 0.3333, 0.1262], ["N", 0.6667, 0.6667, 0.1262], ["N", 0.8333, 1.0, 0.1262], ["N", 0.6667, 0.1667, 0.1262], ["N", 0.8333, 0.5, 0.1262], ["N", 0.0, 0.8333, 0.1262], ["N", 1.0, 0.3333, 0.1262], ["Ga", 0.1667, 0.6667, 0.1685], ["Ga", 0.3333, 1.0, 0.1685], ["Ga", 0.1667, 0.1667, 0.1685], ["Ga", 0.3333, 0.5, 0.1685], ["Ga", 0.5, 0.8333, 0.1685], ["Ga", 0.5, 0.3333, 0.1685], ["Ga", 0.6667, 0.6667, 0.1685], ["Ga", 0.8333, 1.0, 0.1685], ["Ga", 0.6667, 0.1667, 0.1685], ["Ga", 0.8333, 0.5, 0.1685], ["Ga", 0.0, 0.8333, 0.1685], ["Ga", 1.0, 0.3333, 0.1685], ["N", 0.0, 0.5, 0.1823], ["N", 0.1667, 0.8333, 0.1823], ["N", 0.0, 0.0, 0.1823], ["N", 0.1667, 0.3333, 0.1823], ["N", 0.3333, 0.6667, 0.1823], ["N", 0.3333, 0.1667, 0.1823], ["N", 0.5, 0.5, 0.1823], ["N", 0.6667, 0.8333, 0.1823], ["N", 0.5, 0.0, 0.1823], ["N", 0.6667, 0.3333, 0.1823], ["N", 0.8333, 0.6667, 0.1823], ["N", 0.8333, 0.1667, 0.1823], ["Ga", 0.0, 0.5, 0.2247], ["Ga", 0.1667, 0.8333, 0.2247], ["Ga", 0.0, 0.0, 0.2247], ["Ga", 0.1667, 0.3333, 0.2247], ["Ga", 0.3333, 0.6667, 0.2247], ["Ga", 0.3333, 0.1667, 0.2247], ["Ga", 0.5, 0.5, 0.2247], ["Ga", 0.6667, 0.8333, 0.2247], ["Ga", 0.5, 0.0, 0.2247], ["Ga", 0.6667, 0.3333, 0.2247], ["Ga", 0.8333, 0.6667, 0.2247], ["Ga", 0.8333, 0.1667, 0.2247], ["N", 0.1667, 0.6667, 0.2385], ["N", 0.3333, 1.0, 0.2385], ["N", 0.1667, 0.1667, 0.2385], ["N", 0.3333, 0.5, 0.2385], ["N", 0.5, 0.8333, 0.2385], ["N", 0.5, 0.3333, 0.2385], ["N", 0.6667, 0.6667, 0.2385], ["N", 0.8333, 1.0, 0.2385], ["N", 0.6667, 0.1667, 0.2385], ["N", 0.8333, 0.5, 0.2385], ["N", 0.0, 0.8333, 0.2385], ["N", 1.0, 0.3333, 0.2385], ["H", 0.3333, 1.0, 0.2606], ["H", 0.1667, 0.1667, 0.2606], ["H", 0.3333, 0.5, 0.2606], ["H", 0.5, 0.8333, 0.2606], ["H", 0.6667, 0.6667, 0.2606], ["H", 0.6667, 0.1667, 0.2606], ["H", 0.8333, 0.5, 0.2606], ["H", 0.0, 0.8333, 0.2606], ["H", 1.0, 0.3333, 0.2606], ["La", 0.4892, 0.1772, 0.6739], ["O", 0.6134, 0.5922, 0.7597], ["O", 0.9825, 0.983, 0.9586], ["O", 0.562, 0.8258, 0.8526], ["O", 0.3175, 0.2641, 0.6995], ["O", 0.807, 0.3085, 0.8516], ["O", 0.7636, 0.8086, 0.8081], ["Zr", 0.2116, 0.9615, 0.7449], ["Zr", 0.9857, 0.3, 0.668], ["La", 0.0448, 0.237, 0.7365], ["La", 0.0086, 0.3041, 0.8651], ["O", 0.8568, 0.0468, 0.8502], ["O", 0.8325, 0.305, 0.6913], ["O", 0.7594, 0.5361, 0.8125], ["O", 0.5023, 0.991, 0.6493], ["O", 0.3713, 0.9465, 0.7674], ["O", 0.0313, 0.7806, 0.7577], ["O", 0.7107, 0.4207, 0.9032], ["O", 0.922, 0.3804, 0.7537], ["La", 0.6236, 0.3803, 0.8583], ["Zr", 0.8635, 0.0527, 0.8059], ["O", 0.9797, 0.2669, 0.8089], ["O", 0.2524, 0.0656, 0.8264], ["O", 0.5747, 0.8379, 0.7684], ["La", 0.9743, 0.764, 0.8114], ["O", 0.5694, 0.6216, 0.9066], ["O", 0.4955, 0.485, 0.6466], ["La", 0.6922, 0.9702, 0.6761], ["O", 0.9473, 0.9567, 0.9027], ["O", 0.0367, 0.4915, 0.962], ["O", 0.293, 0.9725, 0.9021], ["O", 0.5855, 0.2219, 0.7811], ["O", 0.68, 0.3366, 0.6464], ["O", 0.1488, 0.8409, 0.6479], ["O", 0.1836, 0.5465, 0.8498], ["O", 0.6551, 0.3181, 0.961], ["O", 0.7447, 0.8013, 0.7028], ["Zr", 0.187, 0.5698, 0.9298], ["Zr", 0.4182, 0.0728, 0.8054], ["La", 0.6045, 0.0542, 0.7479], ["O", 0.6846, 0.4912, 0.6981], ["O", 0.3477, 0.1729, 0.9586], ["Zr", 0.0257, 0.5851, 0.7466], ["O", 0.2031, 0.2829, 0.8436], ["La", 0.2226, 0.7628, 0.8682], ["O", 0.8378, 0.0572, 0.7587], ["O", 0.501, 0.9888, 0.9593], ["O", 0.853, 0.1708, 0.9613], ["O", 0.4273, 0.6169, 0.8078], ["La", 0.3792, 0.5212, 0.8707], ["Zr", 0.5146, 0.8308, 0.8108], ["O", 0.6911, 0.8612, 0.961], ["Zr", 0.3459, 0.003, 0.9436], ["La", 0.8349, 0.3507, 0.933], ["O", 0.1559, 0.3099, 0.6441], ["La", 0.1821, 0.5084, 0.7999], ["O", 0.4067, 0.3145, 0.8871], ["O", 0.8379, 0.1469, 0.6424], ["O", 0.5128, 0.1423, 0.8455], ["O", 0.8228, 0.6381, 0.9591], ["La", 0.4418, 0.6722, 0.737], ["O", 0.5332, 0.1876, 0.7217], ["O", 0.6694, 0.9025, 0.9076], ["La", 0.7527, 0.8075, 0.8692], ["O", 0.5032, 0.8748, 0.7102], ["Zr", 0.8456, 0.0231, 0.9329], ["O", 0.9562, 0.1236, 0.6905], ["Zr", 0.5273, 0.7327, 0.9345], ["O", 0.4731, 0.5665, 0.698], ["O", 0.3427, 0.6746, 0.9604], ["O", 0.1748, 0.8447, 0.9608], ["O", 0.3225, 0.632, 0.6487], ["O", 0.0187, 0.584, 0.7948], ["La", 0.4934, 0.3411, 0.7442], ["O", 0.2142, 0.6192, 0.7505], ["O", 0.4514, 0.3636, 0.8052], ["O", 0.3007, 0.1518, 0.6461], ["O", 0.9948, 0.482, 0.6473], ["O", 0.0726, 0.6332, 0.9082], ["Zr", 0.5945, 0.5717, 0.804], ["O", 0.819, 0.6369, 0.6491], ["La", 0.9809, 0.7842, 0.9293], ["Zr", 0.3188, 0.412, 0.6741], ["O", 0.2257, 0.3486, 0.7711], ["O", 0.0666, 0.016, 0.73], ["O", 0.0326, 0.0357, 0.7955], ["O", 0.501, 0.5573, 0.9621], ["O", 0.6781, 0.8011, 0.6459], ["La", 0.8097, 0.3481, 0.8009], ["O", 0.6641, 0.0443, 0.8094], ["O", 0.8477, 0.1783, 0.9039], ["O", 0.1696, 0.4106, 0.907], ["O", 0.3561, 0.8628, 0.8218], ["O", 0.157, 0.4125, 0.697], ["La", 0.2119, 0.1039, 0.874], ["O", 0.306, 0.1388, 0.7702], ["O", 0.5955, 0.5789, 0.8497], ["O", 0.0345, 0.8042, 0.8582], ["La", 0.1122, 0.0232, 0.6781], ["Zr", 0.6575, 0.6355, 0.6743], ["La", 0.6555, 0.0644, 0.8678], ["O", 0.3627, 0.701, 0.9043], ["La", 0.5364, 0.4087, 0.9331], ["O", 0.2523, 0.9511, 0.7035], ["Zr", 0.2278, 0.2195, 0.8027], ["La", 0.8312, 0.843, 0.7483], ["O", 0.0059, 0.6124, 0.7034], ["Zr", 0.8368, 0.4789, 0.6757], ["La", 0.2403, 0.7431, 0.6768]]}, "structure_after_r2scan": {"lattice_angstrom": [[9.567, 5.524, 0.0], [-9.567, 5.524, 0.0], [0.0, 0.0, 46.242]], "sites_fractional": [["Ga", 0.9982, 0.5016, 0.607], ["Ga", 0.165, 0.8353, 0.6078], ["Ga", 0.9951, 0.9964, 0.5975], ["Ga", 0.1639, 0.3305, 0.6054], ["Ga", 0.3306, 0.6612, 0.6094], ["Ga", 0.3305, 0.1633, 0.6071], ["Ga", 0.4975, 0.4967, 0.6073], ["Ga", 0.6624, 0.8249, 0.6063], ["Ga", 0.4992, 0.9958, 0.6075], ["Ga", 0.665, 0.3318, 0.6078], ["Ga", 0.8273, 0.6606, 0.609], ["Ga", 0.8298, 0.1665, 0.6027], ["N", 0.1665, 0.6675, 0.5939], ["N", 0.3326, 0.9981, 0.5929], ["N", 0.1639, 0.1639, 0.5918], ["N", 0.3313, 0.4969, 0.593], ["N", 0.4967, 0.8272, 0.5935], ["N", 0.4971, 0.3307, 0.5934], ["N", 0.6647, 0.6608, 0.5926], ["N", 0.8273, 0.9951, 0.5913], ["N", 0.6619, 0.1651, 0.5921], ["N", 0.8312, 0.4989, 0.5932], ["N", 0.9933, 0.8274, 0.593], ["N", 0.0002, 0.3359, 0.592], ["Ga", 0.1674, 0.6666, 0.5516], ["Ga", 0.3337, 0.9997, 0.5511], ["Ga", 0.1689, 0.1687, 0.5495], ["Ga", 0.3341, 0.5009, 0.551], ["Ga", 0.4986, 0.8324, 0.5513], ["Ga", 0.5003, 0.3336, 0.5513], ["Ga", 0.6666, 0.6653, 0.5509], ["Ga", 0.8304, 0.9989, 0.5491], ["Ga", 0.6644, 0.1667, 0.5505], ["Ga", 0.8329, 0.4997, 0.5512], ["Ga", 0.9991, 0.8294, 0.5501], ["Ga", 0.0009, 0.3351, 0.5502], ["N", 0.0, 0.5, 0.5367], ["N", 0.1667, 0.8333, 0.5367], ["N", 0.0, 0.0, 0.5367], ["N", 0.1667, 0.3333, 0.5367], ["N", 0.3333, 0.6667, 0.5367], ["N", 0.3333, 0.1667, 0.5367], ["N", 0.5, 0.5, 0.5367], ["N", 0.6667, 0.8333, 0.5367], ["N", 0.5, 0.0, 0.5367], ["N", 0.6667, 0.3333, 0.5367], ["N", 0.8333, 0.6667, 0.5367], ["N", 0.8333, 0.1667, 0.5367], ["Ga", 0.0, 0.5, 0.4944], ["Ga", 0.1667, 0.8333, 0.4944], ["Ga", 0.0, 0.0, 0.4944], ["Ga", 0.1667, 0.3333, 0.4944], ["Ga", 0.3333, 0.6667, 0.4944], ["Ga", 0.3333, 0.1667, 0.4944], ["Ga", 0.5, 0.5, 0.4944], ["Ga", 0.6667, 0.8333, 0.4944], ["Ga", 0.5, 0.0, 0.4944], ["Ga", 0.6667, 0.3333, 0.4944], ["Ga", 0.8333, 0.6667, 0.4944], ["Ga", 0.8333, 0.1667, 0.4944], ["N", 0.1667, 0.6667, 0.4806], ["N", 0.3333, 1.0, 0.4806], ["N", 0.1667, 0.1667, 0.4806], ["N", 0.3333, 0.5, 0.4806], ["N", 0.5, 0.8333, 0.4806], ["N", 0.5, 0.3333, 0.4806], ["N", 0.6667, 0.6667, 0.4806], ["N", 0.8333, 1.0, 0.4806], ["N", 0.6667, 0.1667, 0.4806], ["N", 0.8333, 0.5, 0.4806], ["N", 0.0, 0.8333, 0.4806], ["N", 1.0, 0.3333, 0.4806], ["Ga", 0.1667, 0.6667, 0.4383], ["Ga", 0.3333, 1.0, 0.4383], ["Ga", 0.1667, 0.1667, 0.4383], ["Ga", 0.3333, 0.5, 0.4383], ["Ga", 0.5, 0.8333, 0.4383], ["Ga", 0.5, 0.3333, 0.4383], ["Ga", 0.6667, 0.6667, 0.4383], ["Ga", 0.8333, 1.0, 0.4383], ["Ga", 0.6667, 0.1667, 0.4383], ["Ga", 0.8333, 0.5, 0.4383], ["Ga", 0.0, 0.8333, 0.4383], ["Ga", 1.0, 0.3333, 0.4383], ["N", 0.0, 0.5, 0.4244], ["N", 0.1667, 0.8333, 0.4244], ["N", 0.0, 0.0, 0.4244], ["N", 0.1667, 0.3333, 0.4244], ["N", 0.3333, 0.6667, 0.4244], ["N", 0.3333, 0.1667, 0.4244], ["N", 0.5, 0.5, 0.4244], ["N", 0.6667, 0.8333, 0.4244], ["N", 0.5, 0.0, 0.4244], ["N", 0.6667, 0.3333, 0.4244], ["N", 0.8333, 0.6667, 0.4244], ["N", 0.8333, 0.1667, 0.4244], ["Ga", 0.0, 0.5, 0.3821], ["Ga", 0.1667, 0.8333, 0.3821], ["Ga", 0.0, 0.0, 0.3821], ["Ga", 0.1667, 0.3333, 0.3821], ["Ga", 0.3333, 0.6667, 0.3821], ["Ga", 0.3333, 0.1667, 0.3821], ["Ga", 0.5, 0.5, 0.3821], ["Ga", 0.6667, 0.8333, 0.3821], ["Ga", 0.5, 0.0, 0.3821], ["Ga", 0.6667, 0.3333, 0.3821], ["Ga", 0.8333, 0.6667, 0.3821], ["Ga", 0.8333, 0.1667, 0.3821], ["N", 0.1667, 0.6667, 0.3683], ["N", 0.3333, 1.0, 0.3683], ["N", 0.1667, 0.1667, 0.3683], ["N", 0.3333, 0.5, 0.3683], ["N", 0.5, 0.8333, 0.3683], ["N", 0.5, 0.3333, 0.3683], ["N", 0.6667, 0.6667, 0.3683], ["N", 0.8333, 1.0, 0.3683], ["N", 0.6667, 0.1667, 0.3683], ["N", 0.8333, 0.5, 0.3683], ["N", 0.0, 0.8333, 0.3683], ["N", 1.0, 0.3333, 0.3683], ["H", 0.3333, 1.0, 0.3462], ["H", 0.1667, 0.1667, 0.3462], ["H", 0.3333, 0.5, 0.3462], ["H", 0.5, 0.8333, 0.3462], ["H", 0.6667, 0.6667, 0.3462], ["H", 0.6667, 0.1667, 0.3462], ["H", 0.8333, 0.5, 0.3462], ["H", 0.0, 0.8333, 0.3462], ["H", 1.0, 0.3333, 0.3462], ["Ga", 0.0064, 0.5059, 0.001], ["Ga", 0.1694, 0.838, 0.9997], ["Ga", 0.9979, 0.9985, 0.997], ["Ga", 0.1668, 0.3344, 0.0071], ["Ga", 0.3365, 0.6726, 0.0004], ["Ga", 0.3408, 0.1743, 0.9985], ["Ga", 0.5031, 0.5141, 0.0008], ["Ga", 0.6754, 0.8393, 0.0011], ["Ga", 0.5082, 0.0014, 0.0006], ["Ga", 0.6699, 0.3333, 1.0], ["Ga", 0.8316, 0.6634, 0.9987], ["Ga", 0.8368, 0.1678, 0.0003], ["N", 0.1714, 0.6739, 0.0143], ["N", 0.3387, 0.0057, 0.0132], ["N", 0.169, 0.1665, 0.0124], ["N", 0.3318, 0.5034, 0.0148], ["N", 0.505, 0.8344, 0.0145], ["N", 0.5038, 0.3426, 0.0129], ["N", 0.6725, 0.6724, 0.0149], ["N", 0.8402, 0.005, 0.0148], ["N", 0.6709, 0.1682, 0.0145], ["N", 0.8369, 0.5002, 0.014], ["N", 0.0007, 0.834, 0.0127], ["N", 0.0019, 0.3365, 0.015], ["Ga", 0.1674, 0.6681, 0.0561], ["Ga", 0.334, 0.0005, 0.0555], ["Ga", 0.1665, 0.1639, 0.056], ["Ga", 0.3346, 0.502, 0.0571], ["Ga", 0.5011, 0.8339, 0.0562], ["Ga", 0.5007, 0.3347, 0.0554], ["Ga", 0.6685, 0.6681, 0.0563], ["Ga", 0.8344, 0.0006, 0.0561], ["Ga", 0.6671, 0.1668, 0.0562], ["Ga", 0.8334, 0.5004, 0.0558], ["Ga", 0.9995, 0.833, 0.0551], ["Ga", 0.9983, 0.3335, 0.0571], ["N", 0.0, 0.5, 0.07], ["N", 0.1667, 0.8333, 0.07], ["N", 0.0, 0.0, 0.07], ["N", 0.1667, 0.3333, 0.07], ["N", 0.3333, 0.6667, 0.07], ["N", 0.3333, 0.1667, 0.07], ["N", 0.5, 0.5, 0.07], ["N", 0.6667, 0.8333, 0.07], ["N", 0.5, 0.0, 0.07], ["N", 0.6667, 0.3333, 0.07], ["N", 0.8333, 0.6667, 0.07], ["N", 0.8333, 0.1667, 0.07], ["Ga", 0.0, 0.5, 0.1123], ["Ga", 0.1667, 0.8333, 0.1123], ["Ga", 0.0, 0.0, 0.1123], ["Ga", 0.1667, 0.3333, 0.1123], ["Ga", 0.3333, 0.6667, 0.1123], ["Ga", 0.3333, 0.1667, 0.1123], ["Ga", 0.5, 0.5, 0.1123], ["Ga", 0.6667, 0.8333, 0.1123], ["Ga", 0.5, 0.0, 0.1123], ["Ga", 0.6667, 0.3333, 0.1123], ["Ga", 0.8333, 0.6667, 0.1123], ["Ga", 0.8333, 0.1667, 0.1123], ["N", 0.1667, 0.6667, 0.1262], ["N", 0.3333, 1.0, 0.1262], ["N", 0.1667, 0.1667, 0.1262], ["N", 0.3333, 0.5, 0.1262], ["N", 0.5, 0.8333, 0.1262], ["N", 0.5, 0.3333, 0.1262], ["N", 0.6667, 0.6667, 0.1262], ["N", 0.8333, 1.0, 0.1262], ["N", 0.6667, 0.1667, 0.1262], ["N", 0.8333, 0.5, 0.1262], ["N", 0.0, 0.8333, 0.1262], ["N", 1.0, 0.3333, 0.1262], ["Ga", 0.1667, 0.6667, 0.1685], ["Ga", 0.3333, 1.0, 0.1685], ["Ga", 0.1667, 0.1667, 0.1685], ["Ga", 0.3333, 0.5, 0.1685], ["Ga", 0.5, 0.8333, 0.1685], ["Ga", 0.5, 0.3333, 0.1685], ["Ga", 0.6667, 0.6667, 0.1685], ["Ga", 0.8333, 1.0, 0.1685], ["Ga", 0.6667, 0.1667, 0.1685], ["Ga", 0.8333, 0.5, 0.1685], ["Ga", 0.0, 0.8333, 0.1685], ["Ga", 1.0, 0.3333, 0.1685], ["N", 0.0, 0.5, 0.1823], ["N", 0.1667, 0.8333, 0.1823], ["N", 0.0, 0.0, 0.1823], ["N", 0.1667, 0.3333, 0.1823], ["N", 0.3333, 0.6667, 0.1823], ["N", 0.3333, 0.1667, 0.1823], ["N", 0.5, 0.5, 0.1823], ["N", 0.6667, 0.8333, 0.1823], ["N", 0.5, 0.0, 0.1823], ["N", 0.6667, 0.3333, 0.1823], ["N", 0.8333, 0.6667, 0.1823], ["N", 0.8333, 0.1667, 0.1823], ["Ga", 0.0, 0.5, 0.2247], ["Ga", 0.1667, 0.8333, 0.2247], ["Ga", 0.0, 0.0, 0.2247], ["Ga", 0.1667, 0.3333, 0.2247], ["Ga", 0.3333, 0.6667, 0.2247], ["Ga", 0.3333, 0.1667, 0.2247], ["Ga", 0.5, 0.5, 0.2247], ["Ga", 0.6667, 0.8333, 0.2247], ["Ga", 0.5, 0.0, 0.2247], ["Ga", 0.6667, 0.3333, 0.2247], ["Ga", 0.8333, 0.6667, 0.2247], ["Ga", 0.8333, 0.1667, 0.2247], ["N", 0.1667, 0.6667, 0.2385], ["N", 0.3333, 1.0, 0.2385], ["N", 0.1667, 0.1667, 0.2385], ["N", 0.3333, 0.5, 0.2385], ["N", 0.5, 0.8333, 0.2385], ["N", 0.5, 0.3333, 0.2385], ["N", 0.6667, 0.6667, 0.2385], ["N", 0.8333, 1.0, 0.2385], ["N", 0.6667, 0.1667, 0.2385], ["N", 0.8333, 0.5, 0.2385], ["N", 0.0, 0.8333, 0.2385], ["N", 1.0, 0.3333, 0.2385], ["H", 0.3333, 1.0, 0.2606], ["H", 0.1667, 0.1667, 0.2606], ["H", 0.3333, 0.5, 0.2606], ["H", 0.5, 0.8333, 0.2606], ["H", 0.6667, 0.6667, 0.2606], ["H", 0.6667, 0.1667, 0.2606], ["H", 0.8333, 0.5, 0.2606], ["H", 0.0, 0.8333, 0.2606], ["H", 1.0, 0.3333, 0.2606], ["La", 0.4782, 0.1491, 0.6748], ["O", 0.6577, 0.6283, 0.7608], ["O", 0.9823, 0.9873, 0.9578], ["O", 0.5403, 0.8585, 0.8522], ["O", 0.2987, 0.2961, 0.699], ["O", 0.8091, 0.334, 0.8538], ["O", 0.7339, 0.8476, 0.81], ["Zr", 0.2259, 0.9953, 0.7434], ["Zr", 0.9818, 0.3165, 0.6674], ["La", 0.0565, 0.2772, 0.7358], ["La", 0.0099, 0.3119, 0.8645], ["O", 0.8445, 0.073, 0.8496], ["O", 0.8211, 0.3072, 0.6914], ["O", 0.7742, 0.5845, 0.8173], ["O", 0.5096, 0.9919, 0.6468], ["O", 0.3976, 0.9886, 0.7632], ["O", 0.0486, 0.8184, 0.7583], ["O", 0.7418, 0.4618, 0.9047], ["O", 0.9248, 0.4097, 0.7548], ["La", 0.6479, 0.4269, 0.8602], ["Zr", 0.8675, 0.0886, 0.8058], ["O", 0.986, 0.3012, 0.8108], ["O", 0.2587, 0.0748, 0.8178], ["O", 0.612, 0.8987, 0.764], ["La", 0.0191, 0.8168, 0.8131], ["O", 0.5797, 0.6322, 0.9074], ["O", 0.4933, 0.5099, 0.6472], ["La", 0.7018, 0.9903, 0.6754], ["O", 0.907, 0.9274, 0.9033], ["O", 0.036, 0.5076, 0.9621], ["O", 0.374, 0.006, 0.8999], ["O", 0.6042, 0.272, 0.7793], ["O", 0.6655, 0.336, 0.6473], ["O", 0.1447, 0.842, 0.6464], ["O", 0.2045, 0.5577, 0.8486], ["O", 0.6652, 0.318, 0.9608], ["O", 0.7492, 0.8265, 0.7027], ["Zr", 0.1867, 0.591, 0.9301], ["Zr", 0.4415, 0.1058, 0.8006], ["La", 0.6446, 0.1225, 0.7456], ["O", 0.6811, 0.5133, 0.6991], ["O", 0.3582, 0.1781, 0.9583], ["Zr", 0.0232, 0.6157, 0.7472], ["O", 0.2109, 0.2804, 0.8448], ["La", 0.2718, 0.7832, 0.8668], ["O", 0.8613, 0.1054, 0.7591], ["O", 0.506, 0.9926, 0.9609], ["O", 0.8595, 0.1775, 0.9614], ["O", 0.4421, 0.6634, 0.7941], ["La", 0.369, 0.5057, 0.8751], ["Zr", 0.5372, 0.868, 0.8075], ["O", 0.6919, 0.864, 0.9616], ["Zr", 0.3602, 0.0106, 0.9425], ["La", 0.8472, 0.3576, 0.932], ["O", 0.1539, 0.3144, 0.6453], ["La", 0.1955, 0.5424, 0.7988], ["O", 0.4344, 0.3367, 0.8891], ["O", 0.8436, 0.1626, 0.6412], ["O", 0.5054, 0.1807, 0.8451], ["O", 0.8123, 0.6361, 0.9599], ["La", 0.4535, 0.7376, 0.7362], ["O", 0.5356, 0.2274, 0.7199], ["O", 0.6508, 0.9128, 0.9093], ["La", 0.727, 0.8269, 0.8682], ["O", 0.5279, 0.9416, 0.7087], ["Zr", 0.8366, 0.0231, 0.9325], ["O", 0.9567, 0.1484, 0.691], ["Zr", 0.5272, 0.7359, 0.935], ["O", 0.4745, 0.5954, 0.7003], ["O", 0.3439, 0.684, 0.9609], ["O", 0.1803, 0.8542, 0.9591], ["O", 0.3109, 0.6334, 0.6488], ["O", 0.031, 0.6196, 0.7948], ["La", 0.4975, 0.3863, 0.74], ["O", 0.2141, 0.6582, 0.7452], ["O", 0.4495, 0.3989, 0.8037], ["O", 0.3075, 0.1552, 0.6459], ["O", 0.9848, 0.494, 0.6474], ["O", 0.0962, 0.6729, 0.9071], ["Zr", 0.6011, 0.6019, 0.8031], ["O", 0.8091, 0.6389, 0.649], ["La", 0.9681, 0.7812, 0.9285], ["Zr", 0.3182, 0.4557, 0.6738], ["O", 0.2213, 0.371, 0.7717], ["O", 0.078, 0.0485, 0.7298], ["O", 0.0271, 0.0531, 0.7972], ["O", 0.4976, 0.5593, 0.9629], ["O", 0.681, 0.8136, 0.6453], ["La", 0.8191, 0.3899, 0.803], ["O", 0.6636, 0.0882, 0.807], ["O", 0.8421, 0.1809, 0.9037], ["O", 0.1438, 0.4195, 0.9089], ["O", 0.3667, 0.8879, 0.8166], ["O", 0.1498, 0.4513, 0.6946], ["La", 0.2793, 0.1182, 0.8672], ["O", 0.3195, 0.1766, 0.7671], ["O", 0.575, 0.6008, 0.8484], ["O", 0.1112, 0.8611, 0.8572], ["La", 0.1221, 0.0704, 0.679], ["Zr", 0.658, 0.6567, 0.6753], ["La", 0.646, 0.0937, 0.8691], ["O", 0.3664, 0.6942, 0.9047], ["La", 0.5587, 0.4264, 0.9349], ["O", 0.2516, 0.9681, 0.7019], ["Zr", 0.2344, 0.241, 0.8015], ["La", 0.8409, 0.88, 0.7488], ["O", 0.9854, 0.6198, 0.7035], ["Zr", 0.8175, 0.4809, 0.6763], ["La", 0.2046, 0.7336, 0.6778]]}, "definitions": "The barrier for holes is the channel's valence edge less the insulator's, and that for electrons is the insulator's conduction edge less the channel's. By our own rule, the glass's valence edge passes over one filled level for every 20 anions, which in oxides usually puts it 0.2 to 0.7 eV under the highest, and with nitrogen can put it further. Its conduction edge passes over up to as many empty levels that are spread over fewer than ten atoms.", "run_times": ["r²SCAN and HSE06 on the channel's crystal (4 atoms): 11 s on 16 vCPUs (Intel Xeon).", "melt, quench and vibrations of the glass with PET-MAD, 6 runs (100 atoms): 2,197 to 2,716 s each on 4 vCPUs (AMD EPYC).", "r²SCAN relaxation of the glass in the DFT code, 6 runs (100 atoms): 167 to 1,066 s each on 16 vCPUs (AMD EPYC, Intel Xeon).", "levels of the glass in the DFT code, once with HSE06 and twice with dielectric-dependent PBE0, 6 runs (100 atoms): 274 to 711 s each on 16 vCPUs (AMD EPYC, Intel Xeon).", "melt and quench of the insulator on the channel with PET-MAD, 10 runs (277 atoms): 741 to 1,752 s each on 16 vCPUs (AMD EPYC, Intel Xeon).", "r²SCAN relaxation of the stack in the DFT code, 10 runs (367 atoms): 676 to 1,892 s each on 16 vCPUs (Intel Xeon)."]}